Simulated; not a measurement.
{"formula": "FePS", "space_group": "Pmn2_1", "property": "magnetocrystalline anisotropy and orbital moments", "method": {"name": "r²SCAN with spin–orbit coupling, in the projected form, by second variation, summed by tetrahedra, without the spins' canting", "program": "dft", "known_error": "On 20 ferromagnetic metals in our tests, given their measured structures and orders, it had the measured easy direction for 16 and the anisotropy constant within a factor of two for 10, but another order can reverse its sign. r²SCAN has no unique form for spins that can tilt. On 60 random magnets with small cells, in the DFT code but with smearing, older PAW data and coarser k-meshes, the spin–orbit part in its multicollinear form, which we trust less, differed from the projected form's by a median of 21%, and had the other sign for 6."}, "notes": ["These values belong to the calculated collinear order, which may well not be the real one, and another order would have others.", "The anisotropy is for 0 K, and includes the dipolar energy. We haven't tested the orbital moments against measurements.", "The remaining notes are on the crystal's structure and ground state.", "r²SCAN can give a metal moments that are too large, or that the real one lacks, and can choose the wrong order."], "structure": {"cell": {"a": 3.141, "b": 4.658, "c": 5.519}, "sites": [["Fe", "2a", 0, 0.2488, 0], ["P", "2a", 0, 0.4357, 0.3701], ["S", "2a", 0, 0.0713, 0.6217]], "relaxed_in": "r²SCAN", "starting_structure": "a calculated one from the Open Quantum Materials Database"}, "values": {"anisotropy_constant_MJ_per_m3": 0.16, "anisotropy_energy_meV_per_magnetic_atom": 0.04, "easy_axis": "a", "hard_axis": "c", "direction_is_clear_of_the_k_point_error": true, "orbital_moments_μB": {"spins along a": {"Fe": 0.014}, "spins along b": {"Fe": 0.026}}}, "ground_state": {"method": "r²SCAN", "program": "dft", "energy_above_hull_meV_per_atom": 28, "magnetic_order": "antiferromagnetic"}, "notes_on_the_results": {"notes": ["In the calculated order, spins are parallel out to 3.14 Å, and opposed in all of the Fe–Fe pairs at 3.94 Å and in none at 4.66 Å. The real crystal's pattern can be another.", "Spin–orbit coupling is added to the collinear state by second variation. In r²SCAN the spin moments within atomic spheres are Fe ±0.96, S ±0.05 μB.", "The easiest direction is a. Spins along b cost 0.040 meV per magnetic atom more, and along c, the hardest, 0.049. The barrier between the first two is K = 0.159 MJ/m³, to within about 0.043 from the k-points and how they are summed.", "In meV per magnetic atom, the energy along b less that along a is made of +0.0353 from spin–orbit coupling in second variation with smearing, +0.0000 from removing the smearing and +0.0048 from the dipolar fields between the atoms (without a sample's shape). Half the change in each element's spin–orbit energy is Fe +0.0370, P +0.0022, S −0.0041. That splits what two elements cause together equally between them, and would add up to the first part if second order were exact.", "Orbital moments are means over a site's atoms, projected on orthogonalised (Löwdin) atomic orbitals, in second variation, and positive where parallel to the atom's spin.", "The dipolar part is summed over the spin density of the run without spin–orbit coupling. It leaves out each atom's field on itself, taking an atom to be all the points that lie nearest to it. With touching spheres as the atoms, it would be +0.0057 meV per magnetic atom, in place of +0.0048.", "In its projected form, r²SCAN sees the spin density only along the direction that is being tested, so a tilt of the spins away from that direction has no exchange field. Symmetry lets the spins cant when they lie along some of these directions. The projected form leaves out the energy of that canting, which can exceed the whole anisotropy, and reverse its sign.", "The finest k-mesh has 4,000 points. The directions' energies are summed on it by tetrahedra, which have no smearing but converge more slowly with the k-mesh. The density, the spin and orbital moments and the elements' shares have a Gaussian smearing of 0.1 eV. The PAW data and the cutoff, of 561 eV, are the defaults of the DFT code.", "The remaining notes are on the crystal's structure and ground state.", "The crystal lies 28 meV per atom above another structure of this formula, one from our own calculations in space group P2_1/c."]}, "run_times": {"this_property": ["r²SCAN single point (6 atoms, 500 k-points, spin-polarised): 24 s on 4 vCPUs (Intel Xeon).", "NumPy and SciPy, dipolar sum over the spin density: 3 s on 4 vCPUs (Intel Xeon).", "r²SCAN single point with force-theorem magnetic anisotropy, continued from the converged state (6 atoms, 500 k-points, 4,000-point k-mesh for the non-self-consistent bands, spin-polarised): 3.8 min on 4 vCPUs (Intel Xeon).", "Together these used 17 vCPU-minutes."]}}